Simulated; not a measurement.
{"formula": "MnF4", "space_group": "I4_1/a", "property": "relaxed structure and formation energy", "method": {"name": "r²SCAN+U (U = 1.7 eV on Mn)", "program": "dft", "known_error": "On oxides and halides with a U in our tests, it missed measured formation enthalpies by 0.03 eV per atom and volumes by 1% on average. Its competing phases and elements may have used any of our builds. Put on one zero, their energies agreed within 0.13 meV per atom in nine of ten, but about one magnetic run in fifty ended in another state."}, "notes": ["The hull is built from a list of measured and predicted phases of these elements, in the same method. Most of those were relaxed by a learned potential and then loosely by DFT, which in a few left the potential's cell as it was.", "The energies of the metals with a U, and of O₂, F₂ and Cl₂, each have a shift that is fitted to measured formation enthalpies.", "In our tests on fluorides of Cr and Co, the method favoured the metal's higher valence by about 0.2 eV per metal atom, which bears on the energy above the hull.", "A label such as F1 counts that element's sites, in the structure's order.", "The formation energy is relative to Mn's fitted energy and F₂'s fitted energy.", "In our tests on five chlorides and bromides, the gap in r²SCAN with a U was up to 1.5 eV too narrow. We have tested no fluoride, whose gap may be several eV too narrow.", "r²SCAN+U can choose the wrong magnetic order, or give one to a crystal that really has none."], "caution": "Some of these results are doubtful; see the notes after them.", "structure": {"origin_choice": 2, "cell": {"a": 12.611, "c": 6.061}, "sites": [["Mn", "16f", 0.1203, 0.12, 0.2634], ["F", "16f", 0.0254, 0.3822, 0.2194], ["F", "16f", 0.0296, 0.3612, 0.7993], ["F", "16f", 0.1128, 0.0206, 0.4535], ["F", "16f", 0.1308, 0.017, 0.0264]], "relaxed_in": "r²SCAN+U (U = 1.7 eV on Mn)", "before_relaxation": {"source": "a calculated one from the Materials Project", "space_group": "I4_1/a", "origin_choice": 2, "cell": {"a": 12.593, "c": 5.933}, "sites": [["Mn", "16f", 0.1205, 0.1207, 0.2659], ["F", "16f", 0.0255, 0.3814, 0.2228], ["F", "16f", 0.0279, 0.3623, 0.7927], ["F", "16f", 0.1134, 0.0212, 0.462], ["F", "16f", 0.1302, 0.0174, 0.0256]]}}, "values": {"formation_energy_eV_per_atom": -2.434, "energy_above_hull_meV_per_atom": 0, "band_gap_eV": 2.56, "gap_is_direct": false, "least_direct_gap_eV": 2.63, "density_g_per_cm3": 3.61, "volume_Å3_per_atom": 12.05, "magnetic_order": "antiferromagnetic", "kind_of_order_is_decided_in_this_method": false, "net_moment_μB_per_formula_unit": 0.0, "dimensions_of_bonding": 3, "is_polar": false, "nearest_neighbours_Å": {"Mn–F": 1.7}, "neighbours": {"Mn": "6 F at 1.70 to 1.94 Å [MnF₆ octahedron, uneven bonds, angles 85 to 95°]", "F1": "2 Mn at 1.86 and 1.94 Å (141° apart)", "F2": "1 Mn at 1.70 Å", "F3": "1 Mn at 1.71 Å", "F4": "2 Mn at 1.85 and 1.94 Å (134° apart)"}, "shortest_distances_of_other_pairs_Å": {"Mn–Mn": 3.5}, "lowest_mixture_of_other_formulas": [{"formula": "Mn2F7", "space_group": "P2_1", "share_of_atoms": 0.6, "formation_energy_eV_per_atom": -2.565, "structure_is_from": "the Materials Project"}, {"formula": "MnF5", "space_group": "Pbcm", "share_of_atoms": 0.4, "formation_energy_eV_per_atom": -1.977, "structure_is_by_analogy": true}], "energy_above_that_mixture_meV_per_atom": -104}, "measured": ["Measured on MnF4 (phase not stated): formation enthalpy -1108 kJ/mol, or -2.297 eV/atom (298 K).", "Measured on MnF4 (phase not stated): formation enthalpy -1108 kJ/mol (298 K)."], "notes_on_the_results": {"notes": ["DFT reaches this structure both by itself and after a learned potential has taken the relaxation's first steps. No distortion of lower symmetry was looked for, except any that an order of spins or orbitals brings, so the crystal may be unstable against one.", "Through its 6 F, Mn shares corners with 4 Mn (Mn–F–Mn 134 to 141°).", "Another structure of this formula, one built by analogy with a form of CrF₄, in space group C2/c, lies 11 meV per atom above the crystal.", "The relaxed crystal is itself among the listed phases, one from the Materials Project, and the Materials Project or the COD lists a sample in its space group.", "The magnetic order is undecided, since the lowest states are too close to rank with confidence.", "The gap depends on the order: in r²SCAN+U and on the same k-points, another state, with a net moment of 3.0 μB per formula unit, has a gap that is 0.26 eV narrower.", "Occupations of the d shells' natural orbitals, out of 1 for each spin, with U = 1.7 eV on Mn: Mn, majority 0.99 × 3, 0.42, 0.37 and minority 0.30, 0.27, 0.16, 0.15, 0.13.", "The band gap is indirect, from the zone-boundary point k = (1, 0, 0) to Γ. The least direct gap lies at a point near k = (0.42, 0, 0.03). Here k is in the reciprocal axes of the conventional cell."]}, "run_times": {"relaxation_and_ground_state": ["The learned potential PET-OMat, first guess at the structure, which DFT may not use (40 atoms): 12 s on 4 vCPUs (AMD EPYC).", "r²SCAN+U single point, 32 runs (spin-polarised): from 7 s (40 atoms, 24 k-points, light settings) to 82 s (40 atoms, 81 k-points) on 16 vCPUs (AMD EPYC), summing to 12 min.", "r²SCAN+U single point (40 atoms, 24 k-points, light settings): 15 s on 4 vCPUs (AMD EPYC).", "r²SCAN+U relaxation, 3 runs (40 atoms, 24 k-points, spin-polarised): from 15 s (3 steps) to 24 s (8 steps) on 16 vCPUs (AMD EPYC), summing to 57 s.", "r²SCAN+U single point with band energies, 2 runs (40 atoms, 81 k-points, spin-polarised): 44 s (bands at 17 k-points) and 66 s (bands at 38 k-points) on 16 vCPUs (AMD EPYC).", "Together these used 3.9 vCPU-hours."]}}